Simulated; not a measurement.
{"formula": "CaPd2Ge2", "space_group": "P4/nmm", "property": "plasma frequency and Fermi velocity", "method": {"name": "r²SCAN", "program": "The DFT code and BoltzTraP2 26.3.1", "known_error": "In our tests on 28 metals, its plasma frequencies missed the measured ones by 13% in the median and were mostly too high, most of all in the magnets Fe and FeSn, at 1.7 and 2.6 times the measured."}, "notes": ["BoltzTraP2 interpolated the bands from 702 irreducible k-points. The sums over the Fermi surface are at 300 K, without spin–orbit coupling. The plasma frequency is Drude's, unscreened. All electrons are taken to have one mean free path λ, which isn't calculated. Correlations that make electrons heavier are left out."], "caution": "The crystal's structure or ground state is in some doubt; see the notes after the results.", "values": {"plasma_frequency_eV": 5.31, "rms_fermi_velocity_1e5_m_per_s": 6.82, "resistivity_times_mean_free_path_1e-16_ohm_m2": 12.2, "lowest_plasma_frequency_eV": 3.46, "highest_plasma_frequency_eV": 6.03, "resistivity_times_mean_free_path_along_best_axis_1e-16_ohm_m2": 9.19, "resistivity_times_mean_free_path_along_worst_axis_1e-16_ohm_m2": 34.3}, "structure": {"origin_choice": 2, "cell": {"a": 4.265, "c": 10.322}, "sites": [["Ca", "2c", 0.25, 0.25, 0.2528], ["Pd", "2a", 0.75, 0.25, 0], ["Pd", "2c", 0.25, 0.25, 0.6324], ["Ge", "2b", 0.75, 0.25, 0.5], ["Ge", "2c", 0.25, 0.25, 0.8718]], "relaxed_in": "r²SCAN", "starting_structure": "a calculated one from the Alexandria database"}, "ground_state": {"method": "r²SCAN", "program": "dft", "energy_above_hull_meV_per_atom": 32, "magnetic_order": "none"}, "notes_on_the_results": {"notes": ["The plasma frequency is 6.03 eV in the ab plane and 3.46 along c, with a root mean square of 5.31. On their own k-mesh, these sums have 0.44 states per eV and atom at the Fermi level.", "The resistivity times λ is 9.19 × 10⁻¹⁶ Ω m² in the ab plane and 34.3 along c, with a harmonic mean of 12.2.", "The remaining notes are on the crystal's structure and ground state.", "The crystal lies 32 meV per atom above another structure of this formula, one from the Materials Project in space group I4/mmm."]}, "run_times": {"this_property": ["r²SCAN single point with band energies (10 atoms, 256 k-points, bands at 50 k-points): 30 s on 4 vCPUs (Intel Xeon).", "r²SCAN single point with band energies, 6 runs (10 atoms, 256 k-points): from 7 s (bands at 276 k-points) to 20 s (bands at 126 k-points) on 16 vCPUs, summing to 89 s.", "BoltzTraP2, band interpolation and Boltzmann transport, 4 runs (10 atoms, 7 bands): from 5 s (50 irreducible k-points) to 9 s (702 irreducible k-points) on 4 vCPUs (Intel Xeon), summing to 27 s.", "Together these used 28 vCPU-minutes."]}}